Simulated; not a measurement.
{"formula": "YMgAlSe4", "space_group": "Imma", "property": "point defect", "of": {"defect": "N on Se's site", "site": ["Se", "8h", 0, 0.0065, 0.7524]}, "method": {"name": "DD-RSH-CAM supercell at one k-point, with the atoms held where r²SCAN+rVV10 left them after a search in PBEsol, and corrected for its size", "program": "VASP 6.6.1, with our DFT code for the band gap and the permittivities, and pydefect 0.10.1 for the correction", "known_error": "Four deep acceptors' levels were 0.4 to 1.2 eV deeper than measured."}, "notes": ["Only the nearest neighbours are listed, so longer bonds may be left out."], "caution": "Some of these results are doubtful; see the notes after them.", "structure": {"cell": {"a": 7.867, "b": 7.874, "c": 11.121}, "sites": [["Y", "4c", 0.25, 0.25, 0.25], ["Mg", "4a", 0, 0, 0], ["Al", "4e", 0, 0.25, 0.619], ["Se", "8h", 0, 0.0065, 0.7524], ["Se", "8i", 0.2408, 0.25, 0.9963]], "relaxed_in": "r²SCAN+rVV10", "starting_structure": "a calculated one from the Alexandria database"}, "values": {"host_band_gap_eV": 1.75, "stable_charges": [0, -1], "further_charges_may_be_stable": true, "transition_levels": [{"charges": "0/-1", "above_valence_band_eV": 0.41, "below_conduction_band_eV": 1.35}]}, "ground_state": {"method": "r²SCAN+rVV10", "program": "our DFT code", "energy_above_hull_meV_per_atom": 58, "magnetic_order": "none"}, "notes_on_the_results": {"notes": ["Charges from +1 to −1 were calculated, in a supercell of 56 atoms whose images lie 11.1 Å apart. There, at one mean-value k-point, away from Γ, VASP relaxed ten defect structures with PBEsol, and then, with r²SCAN+rVV10, the best at each charge that the defect held. A relaxation stops, often at its first step in the second functional, once it is predicted to gain under 4 meV more in the first or 8 meV in the second, and that gain is counted. One that runs out of steps may have up to 50 meV left. The size correction (after Kumagai and Oba) uses a static permittivity of 11.8 to 13.5 by axis. Of two sites it is on the one that is lowest at a charge of −1, by 0.40 eV in PBEsol. Its other charges were started only there, and on another site its levels may differ.", "VASP then ran DD-RSH-CAM on two of the defect's structures and on the perfect cell, with the atoms held. Those are the states that were stable in r²SCAN or might become so, and the hybrid hasn't tested any other charge. The valence-band top is the perfect cell's highest level, moved by r²SCAN's step from its k-point to the true top, and the gap of 1.8 eV is DD-RSH-CAM's by our DFT code. DD-RSH-CAM's share of exact exchange falls from 100% at short range to 16% at long range, which is the inverse of the crystal's electronic permittivity, and is half way between at 0.4 Å.", "As the Fermi level rises through the gap, the defect's charge goes from 0 to −1. (0/−1) lies 0.41 eV above the valence-band top and 1.35 eV below the conduction-band bottom. No positive state was found to be stable in the gap (but no starting structure put a second hole into the first one's distortion).", "Counting from the valence-band top, the study from r²SCAN+rVV10's energies, in HSE06's gap of 1.4 eV, has (0/−1) at 0.40 eV. That puts (0/−1) 0.99 eV below HSE06's conduction-band bottom. That study's energy at a charge of 0 isn't plain r²SCAN's, whose self-interaction tends to spread a carrier. The trapped hole's energy is taken from its orbital, as calculated in the same structure without that carrier.", "At a charge of −1, it has 1 Al at 1.87 Å, 1 Mg at 2.19 Å and 2 Y at 2.30 Å, where Se had 1 Al at 2.42 Å, 1 Mg at 2.75 Å and 2 Y at 2.82 Å. At a charge of 0, with one unpaired electron and 35% of the atoms' spin on one Se, it has 1 Al at 1.87 Å, 1 Mg at 2.23 Å and 2 Y at 2.28 Å, where Se had 1 Al at 2.42 Å, 1 Mg at 2.75 Å and 2 Y at 2.82 Å.", "With self-interaction taken out, the study in r²SCAN traps a hole 0.40 eV from the valence-band top, at a charge of 0. Methods can differ by half an eV or more on such a carrier, even on one structure.", "The remaining notes are on the crystal's structure and ground state.", "At its size, the gap in r²SCAN+rVV10 is typically 20 to 40% too narrow, by our tests, and can be under half the real one."]}, "run_times": {"this_property": ["Our DFT code, r²SCAN DFPT permittivity and Born charges with their ground state (14 atoms, 72 k-points, further k-points of its own for the field's response): 32 s on 16 vCPUs (AMD EPYC).", "Our DFT code, RPA@r²SCAN dielectric matrix at one q-point with its ground state (14 atoms, 1 k-point, 1,437 empty bands, 150 eV screening cutoff): 15 s on 16 vCPUs (AMD EPYC).", "Our DFT code, DD-RSH-CAM single point (14 atoms, 48 k-points): 65 s on 16 vCPUs (AMD EPYC).", "Our DFT code, r²SCAN single point, 2 runs (14 atoms): 8 s (3×3×3 k-mesh) and 18 s (5×5×5 k-mesh) on 4 vCPUs (AMD EPYC).", "Our DFT code, r²SCAN single point with band energies (14 atoms, 3×3×3 k-mesh, bands at 47 k-points): 10 s on 16 vCPUs (AMD EPYC).", "Our DFT code, r²SCAN single point with band energies, 2 runs (14 atoms): 11 s (3×3×3 k-mesh, bands at 5 k-points) and 13 s (4×4×4 k-mesh, bands at 4 k-points) on 4 vCPUs.", "Our DFT code, HSE06 single point (14 atoms, 48 k-points): 2.2 min on 16 vCPUs (Intel Xeon).", "Our DFT code, r²SCAN DFPT Γ-point phonons, permittivity and Born charges with their ground state (14 atoms, 72 k-points, further k-points of its own for the field's response): 60 s on 16 vCPUs (AMD EPYC).", "pydefect, finite-size charge corrections, 19 runs: 2 to 3 s each on 4 vCPUs, summing to 44 s.", "Its runs, timed or not, include those on the perfect crystal, and the semilocal search for the defect's structures."]}}